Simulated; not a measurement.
{"material": "Ni₃Sn₄ with Fe on 4 of 9 Ni sites", "family": "alloyed compounds of solder joints and wire bonds", "design": {"compound": "Ni3Sn4", "pad_additive": "Fe", "pad_percent": 50, "solder_additive": "none", "solder_percent": 40}, "formula": "Ni5Fe4Sn12", "started_from": "a measured structure of the plain compound (Jeitschko and Jaberg, Acta Crystallographica B 38, 598, 1982; Crystallography Open Database 2106093)", "space_group_of_that_start": "C2/m", "method": "r²SCAN, at 0 K, with the cell and atoms relaxed and without spin–orbit coupling", "check_against_measurements": {"summary": "For plain compounds the change of volume passed its check against diffraction, where differences between two missed by 1.6 percentage points (root mean square, 106 crystals), or 2.1 for those of Fe and Co (19). So did an additive's effect on it in alloys without Fe or Co, missing by 0.8 in 10 series. The heat was compared with calorimetry on 52 crystals, and on 11 additions, whose effects it missed by 3.7 kJ for each mole of atoms, against a bar of 2.5, and the energy above rivals is unchecked.", "properties": {"change of volume": {"bar": "missed, with an error in an additive's effect of 1.01 percentage points in alloys with Fe or Co, the only ones that missed, against a bar of 1 and 1.7 for predicting no change", "least_change_taken_as_resolved": "2.2 percentage points"}, "heat of reaction": {"bar": "missed, with an error in a change of 11 kJ for each mole of atoms, against a bar of 8 and 27 for predicting no change", "least_change_taken_as_resolved": "11.1 kJ/mol of atoms"}}}, "warnings": "The compound is in the lowest of the ordered structures that were tried, which isn't always the one that is known, and it may form only when hot or under pressure. Most measured compounds of Cu, Ni, Fe and Co give out more heat than is calculated, so a positive heat needn't mean that one doesn't form. The rivals are the elements and a list of binary compounds, calculated in the same way, with no solid solutions or ternary compounds. Phonons aren't tested.", "volume_change_on_forming_from_the_solid_elements_percent": -10.26, "heat_of_formation_kJ_per_mole_of_atoms": -10.91, "energy_above_its_rivals_kJ_per_mole_of_atoms": 2.22, "rivals_lowest_mixture_by_shares_of_the_atoms": {"Fe": 0.19, "Sn": 0.254, "Ni3Sn4": 0.556}, "largest_move_of_an_atom_on_relaxing_angstrom": 0.16, "largest_strain_of_the_cells_shape_percent": 0.9, "passes_the_test_of_stability": true, "test_of_stability": "On relaxing, no atom moves by over 0.6 Å and the cell's shape strains by at most 12%. The crystal also lies at most 5 kJ for each mole of atoms above its rivals, or, if the compound without additives already lies above its own rivals, at most 5 kJ more than that.", "volume_cubic_angstrom_per_atom": 18.393, "density_g_per_cm3": 8.346, "structure_before_relaxing": {"cell_angstrom": [[6.5841, 0.0, 0.0], [1.6184, 7.0067, 0.0], [2.4812, 1.7878, 8.025]], "symbols": ["Ni", "Fe", "Fe", "Sn", "Sn", "Sn", "Sn", "Ni", "Ni", "Fe", "Sn", "Sn", "Sn", "Sn", "Ni", "Fe", "Ni", "Sn", "Sn", "Sn", "Sn"], "fractional_positions": [[0.83333, 0.66667, 0.83333], [0.82343, 0.33967, 0.73093], [0.17657, 0.66033, 0.26907], [0.4636, 0.2241, 0.9323], [0.5364, 0.7759, 0.0677], [0.80433, 0.00927, 0.63353], [0.19567, 0.99073, 0.36647], [0.5, 0.0, 0.5], [0.4901, 0.673, 0.3976], [0.84323, 0.99367, 0.93573], [0.13027, 0.55743, 0.59897], [0.20307, 0.10923, 0.73437], [0.471, 0.3426, 0.3002], [0.86233, 0.32407, 0.03313], [0.16667, 0.33333, 0.16667], [0.15677, 0.00633, 0.06427], [0.5099, 0.327, 0.6024], [0.79693, 0.89077, 0.26563], [0.86973, 0.44257, 0.40103], [0.13767, 0.67593, 0.96687], [0.529, 0.6574, 0.6998]]}, "structure_after_relaxing": {"cell_angstrom": [[6.6834, -0.0325, -0.0157], [1.6082, 7.0622, 0.0333], [2.4906, 1.8346, 8.1781]], "symbols": ["Ni", "Fe", "Fe", "Sn", "Sn", "Sn", "Sn", "Ni", "Ni", "Fe", "Sn", "Sn", "Sn", "Sn", "Ni", "Fe", "Ni", "Sn", "Sn", "Sn", "Sn"], "fractional_positions": [[0.83283, 0.66277, 0.83042], [0.81967, 0.327, 0.74776], [0.18033, 0.673, 0.25224], [0.45175, 0.2201, 0.93588], [0.54825, 0.7799, 0.06412], [0.80408, 0.00435, 0.63037], [0.19592, 0.99565, 0.36963], [0.5, -0.0, 0.5], [0.48001, 0.67103, 0.39982], [0.85871, 1.00932, 0.93123], [0.13067, 0.55427, 0.59794], [0.21841, 0.11071, 0.72759], [0.47142, 0.34215, 0.30338], [0.85877, 0.33319, 0.04545], [0.16717, 0.33723, 0.16958], [0.14129, -0.00932, 0.06877], [0.51999, 0.32897, 0.60018], [0.78159, 0.88929, 0.27241], [0.86933, 0.44573, 0.40206], [0.14123, 0.66681, 0.95455], [0.52858, 0.65785, 0.69662]]}, "additives_sites": "One ordered arrangement, the lowest that the learned potential PET-MAD found on relaxing candidates. It also gave the starting volume.", "moments_from_a_parallel_start_bohr_magnetons": [0.02, 2.67, 2.67, -0.02, -0.02, -0.03, -0.03, 0.0, -0.04, 2.56, -0.01, -0.02, -0.02, -0.03, 0.02, 2.56, -0.04, -0.02, -0.01, -0.03, -0.02], "unused_percentage": "Where the design's additive is \"none\", nothing is added, and the percentage beside it has no effect.", "run_times": ["search of arrangements with the learned potential PET-MAD (21 atoms): 85 s on 16 vCPUs (AMD EPYC).", "r²SCAN relaxation of the cell, 2 runs (21 atoms): 1,372 to 1,549 s each on 16 vCPUs (AMD EPYC, Intel Xeon).", "r²SCAN relaxation of the cell, 2 runs (21 atoms): 691 to 2,417 s each on 60 vCPUs (AMD EPYC, Intel Xeon)."]}